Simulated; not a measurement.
{"formula": "Ba12Ag6N", "space_group": "R-3", "property": "relaxed structure and formation energy", "method": {"name": "r²SCAN", "program": "dft", "known_error": "On alloys and other crystals with few anions or none in our tests, it missed measured formation enthalpies by 0.05 eV per atom and volumes by 1.5% on average. Its competing phases and elements may have used any of our builds. Put on one zero, their energies agreed within 0.13 meV per atom in nine of ten, but about one magnetic run in fifty ended in another state."}, "notes": ["A learned potential took the relaxation's first steps, and DFT finished it. No distortion of lower symmetry was looked for, except any that an order of spins or orbitals brings, so the crystal may be unstable against one.", "The hull is built from a list of measured and predicted phases of these elements, in the same method. Most of those were relaxed by a learned potential and then loosely by DFT, which in a few left the potential's cell as it was.", "In our tests the cohesive energies of 22 transition metals missed by 0.4 eV per atom on average, and a compound carries its elements' errors in proportion.", "The states at the Fermi level are averaged over about 0.1 eV.", "A label such as Ba1 counts that element's sites, in the structure's order.", "The formation energy is relative to bcc Ba, fcc Ag and N₂ molecules.", "Our list of phases has no other structure of this formula, so none was compared."], "caution": "Some of these results are doubtful; see the notes after them.", "structure": {"cell": {"a": 14.398, "c": 13.732}, "sites": [["Ba", "18f", 0.0294, 0.2171, 0.3955], ["Ba", "18f", 0.044, 0.1801, 0.887], ["Ag", "18f", 0.0537, 0.2772, 0.6463], ["N", "3a", 0, 0, 0]], "relaxed_in": "r²SCAN", "before_relaxation": {"source": "a calculated one from the Alexandria database", "space_group": "R-3", "cell": {"a": 14.556, "c": 13.845}, "sites": [["Ba", "18f", 0.0306, 0.2175, 0.3952], ["Ba", "18f", 0.0437, 0.1812, 0.8874], ["Ag", "18f", 0.0538, 0.2759, 0.6471], ["N", "3a", 0, 0, 0]]}}, "values": {"formation_energy_eV_per_atom": -0.209, "energy_above_hull_meV_per_atom": 55, "cohesive_energy_eV_per_atom": 2.65, "band_gap_eV": 0.0, "states_at_fermi_level_per_eV_per_atom": 0.66, "unenhanced_sommerfeld_coefficient_mJ_per_K2_per_mol_of_atoms": 1.55, "density_g_per_cm3": 4.67, "volume_Å3_per_atom": 43.25, "magnetic_order": "ferromagnetic", "kind_of_order_is_decided_in_this_method": false, "net_moment_μB_per_formula_unit": 0.76, "dimensions_of_bonding": 3, "is_polar": false, "nearest_neighbours_Å": {"Ba–N": 2.81, "Ba–Ag": 3.25}, "neighbours": {"Ba1": "4 Ag at 3.25 to 3.57 Å and 3 Ba (1 at 4.06 and 2 at 4.11 Å)", "Ba2": "1 N at 2.81 Å and 3 Ag (1 at 3.43, 1 at 3.56 and 1 at 3.70 Å)", "Ag": "7 Ba at 3.25 to 3.70 Å", "N": "6 Ba at 2.81 Å [NBa₆ octahedron]"}, "shortest_distances_of_other_pairs_Å": {"Ba–Ba": 3.89}, "energy_above_that_mixture_meV_per_atom": 55}, "notes_on_the_results": {"notes": ["The magnetic order is undecided, since no order with opposed spins was tried. DFT often gives a metal weak moments that the real one lacks, so this one's may not be real."]}, "run_times": {"relaxation_and_ground_state": ["The learned potential PET-MAD, first guess at the structure, which DFT may not use (19 atoms): 12 s on 4 vCPUs (Intel Xeon).", "r²SCAN single point, 4 runs (19 atoms): from 11 s (54 k-points, light settings) to 66 s (54 k-points, spin-polarised, light settings) on 16 vCPUs (Intel Xeon), summing to 2.5 min.", "r²SCAN relaxation, 4 runs (19 atoms): from 30 s (54 k-points, 5 steps) to 2.6 min (128 k-points, spin-polarised, 2 steps) on 16 vCPUs, summing to 4.9 min.", "r²SCAN single point with band energies (19 atoms, 128 k-points, bands at 70 k-points, spin-polarised): 2.7 min on 16 vCPUs (Intel Xeon).", "Together these used 2.7 vCPU-hours."]}}